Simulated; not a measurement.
{"material": "amorphous La₄₀Nb₃₇Ba₂₃ oxide", "family": "optical oxide films and glasses", "design": {"base": "Ba", "second": "Nb", "second_percent": 37, "third": "La", "third_percent": 40, "fourth": null, "fourth_percent": 0}, "nominal_atomic_percent": {"Ba": 8.35, "La": 14.52, "Nb": 13.43, "O": 63.7}, "method": "The learned potential PET-MAD-S 1.6 cooled 6 melts of about 100 atoms (starting temperature 4100 to 4500 K) at 90 to 98 K/ps, with its pressure corrected to DFT's, to 45% of their starting temperature, and then to 300 K in a few ps. r²SCAN+rVV10 then relaxed each glass's atoms and volume at 0 K. Springs kept the hot anions from pairing. So fast a quench leaves more disorder than a real glass has, and the composition may really crystallise or unmix. VASP then calculated the cells in r²SCAN+rVV10 at one k-point, without spin. A cell counts as relaxed if no force is over 0.15 eV/Å. A learned potential proposes how the ions follow a strain or a field, and directions in which it slides are pinned. That can leave one cell's modulus a fifth too high. The moduli are Voigt's averages, an upper bound. Neighbours are counted within 1.32 times the cation's usual distance to its three nearest anions, and their means are over the cations. The mean bond length averages each kind of bond's median. The formation energy is from the elements' crystals and molecules, whose runs had their own cutoff and k-meshes, with no correction. The electrons' responses are plain r²SCAN's. The spectrum is of independent electrons on a finer mesh, with the empty bands raised by HSE06's shift. Tauc's line is fitted where α is 30,000 to 200,000 per cm, and no gap is given where it ends well below the cells' lowest transitions. The index is at 633 nm, from ε∞ in a finite field, with that spectrum's dispersion.", "check_against_measurements": {"summary": "Against measurements on dense films and bulk glasses of oxides and oxynitrides, this method's mean error, and its root-mean-square error in a change, were: density 1% low and 5% (45 cases); Young's modulus 18% low and 21% (29 cases); index 1% high and 3% (34 cases); dielectric constant κ 3% low and 37% (76 cases); Tauc gap 13% low and 23% (31 cases, and 1 with no value). Over amorphous materials of all sorts, they were 1% high and 2% for 50 bond lengths, and 1% high and 13% for 53 coordination numbers. No formation energy or thermal conductivity was compared.", "properties": {"density": {"bar": "met", "least_change_taken_as_resolved": "12%"}, "Young's modulus": {"bar": "missed, with an error in a change of 21% (23% among films), against a bar of 11% and 64% for predicting no change", "least_change_taken_as_resolved": "26%"}, "refractive index": {"bar": "missed, with an error in a change of 4.1% among films, against a bar of 3.5% and 19% for predicting no change", "least_change_taken_as_resolved": "7%"}, "dielectric constant κ": {"bar": "missed, with an error in a change of 37% (45% among films), against a bar of 15% and 90% for predicting no change", "least_change_taken_as_resolved": "57%"}, "Tauc gap": {"bar": "missed, with an error in a change of 23%, against a bar of 9% and 39% for predicting no change", "least_change_taken_as_resolved": "26%"}, "mean bond length": {"bar": "missed, with an error in a change of 2.7% among films, against a bar of 2% and 22% for predicting no change", "least_change_taken_as_resolved": "4%"}, "mean coordination number": {"bar": "missed, with an error in a change of 13% (15% among films), against a bar of 10% and 69% for predicting no change", "least_change_taken_as_resolved": "17%"}}}, "known_limit": "In the comparison with measurements, five of nine films with much La or Zr had a calculated κ of 1.6 to 1.8 times the measured one, though two of LaLuO₃ had a third too little. So a rise in κ that comes from adding either may not be real.", "density_g_per_cm3": {"mean": 5.327, "standard_error": 0.061, "cells": 6}, "youngs_modulus_gpa": {"mean": 58.241, "standard_error": 1.742, "cells": 6}, "refractive_index": {"mean": 1.98, "standard_error": 0.011, "cells": 4}, "static_dielectric_constant": {"mean": 18.362, "standard_error": 0.836, "cells": 4}, "tauc_gap_ev": {"mean": 4.858, "standard_error": 0.031, "cells": 4}, "mean_coordination": {"mean": 6.353, "standard_error": 0.066, "cells": 6}, "mean_bond_length_angstrom": {"mean": 2.384, "standard_error": 0.003, "cells": 6}, "formation_energy_ev_per_atom": {"mean": -3.338, "standard_error": 0.007, "cells": 6}, "reuss_lower_bound_on_youngs_modulus_gpa": 48.768, "neighbours": {"Ba": {"O": {"number": 7.46, "median_distance_angstrom": 2.76}}, "La": {"O": {"number": 6.782, "median_distance_angstrom": 2.475}}, "Nb": {"O": {"number": 5.21, "median_distance_angstrom": 1.924}}, "O": {"Ba": {"number": 0.974, "median_distance_angstrom": 2.76}, "La": {"number": 1.54, "median_distance_angstrom": 2.475}, "Nb": {"number": 1.102, "median_distance_angstrom": 1.924}}}, "spectrum": {"note": "Near and below the gap it includes the defect states that so fast a quench leaves.", "photon_energy_ev": [3.9, 4.4, 4.9, 5.4, 5.9, 6.4, 6.9, 7.4, 7.9], "epsilon_2": [0.0, 0.0, 0.043, 0.527, 1.765, 3.084, 3.889, 4.362, 4.131]}, "notes_on_the_results": {"remarks": ["HSE06's highest filled and lowest empty levels at Γ, which may be a defect's, lie 4.84, 4.91, 4.96, 4.64 eV apart in the cells. It puts the six levels on each side of the gap 1.07 eV further apart, on average, than r²SCAN does.", "Tauc's line is fitted to the cells' mean r²SCAN spectrum of independent electrons, raised by that much, where α is 30,000 to 200,000 cm⁻¹. α first reaches 10,000 cm⁻¹ at 5.05 eV and 100,000 cm⁻¹ at 5.60 eV.", "The cells' own indices are 1.979, 1.950, 1.995, 1.997, and those cells' mean density is 5.327 g/cm³."]}, "run_times": ["melt and quench on the learned potential PET-MAD-S 1.6 (with VASP's single points, to correct its pressure), 6 runs (99 to 102 atoms): 6,072 to 9,481 s each on 4 vCPUs (AMD EPYC).", "r²SCAN+rVV10 relaxation in VASP, 6 runs (99 to 102 atoms): 956 to 2,720 s each on 16 vCPUs (AMD EPYC).", "r²SCAN response to a field in VASP, 4 runs (99 to 102 atoms): 2,180 to 6,677 s each on 16 vCPUs (AMD EPYC, Intel Xeon).", "r²SCAN+rVV10 force constants in VASP, 4 runs (99 to 102 atoms): 1,048 to 2,239 s each on 16 vCPUs (AMD EPYC, Intel Xeon).", "r²SCAN+rVV10 elastic constants in VASP, 6 runs (99 to 102 atoms): 1,649 to 4,752 s each on 16 vCPUs (AMD EPYC, Intel Xeon).", "HSE06 levels in VASP, 4 runs (99 to 102 atoms): 283 to 1,268 s each on 16 vCPUs (AMD EPYC, Intel Xeon).", "r²SCAN optical spectrum in VASP, 4 runs (99 to 102 atoms): 913 to 3,313 s each on 16 vCPUs (AMD EPYC, Intel Xeon)."]}